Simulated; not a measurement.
{"formula": "Sr4MnTiO8", "space_group": "Cmmm", "property": "magnetocrystalline anisotropy and orbital moments", "method": {"name": "r²SCAN with spin–orbit coupling, in the projected form, by second variation", "program": "dft", "known_error": "On insulators with first-row d³ or high-spin d⁵ ions in our tests, it missed the measured anisotropy by up to 0.35 meV per magnetic atom. On eight of those in the DFT code, second variation missed by up to 0.13 meV, which was half of that crystal's measured value, and gave the wrong sign for one with a tiny anisotropy. r²SCAN has no unique form for spins that can tilt. On 60 random magnets with small cells, in the DFT code but with older PAW data and coarser k-meshes, the spin–orbit part in its multicollinear form, which we trust less, differed from the projected form's by a median of 21%, and had the other sign for 6. In the projected form, second variation came within 10% of self-consistent runs for 56 of the 58 of those that had both."}, "notes": ["Spin–orbit coupling is added to the collinear state by second variation. In r²SCAN the spin moments within atomic spheres are Mn ±2.44 μB. This calculation leaves out the U, so its moments and gap differ from the ground state's. Without spin–orbit coupling, and on a rough k-mesh, the gap is about 2.3 eV.", "The anisotropy is for 0 K, and includes the dipolar energy. We haven't tested the orbital moments against measurements.", "An element's sites are numbered as they come in the structure.", "The remaining notes are on the crystal's structure and ground state.", "In our tests on oxides, the gap in r²SCAN with a U missed measured ones by 0.5 eV on average, and was about as often too wide as too narrow.", "r²SCAN+U can choose the wrong magnetic order, or give one to a crystal that really has none."], "structure": {"cell": {"a": 5.424, "b": 12.557, "c": 5.423}, "sites": [["Sr", "4i", 0, 0.3544, 0], ["Sr", "4j", 0, 0.1445, 0.5], ["Mn", "2a", 0, 0, 0], ["Ti", "2c", 0.5, 0, 0.5], ["O", "4i", 0, 0.1553, 0], ["O", "4j", 0, 0.342, 0.5], ["O", "8o", 0.2466, 0, 0.2461]], "relaxed_in": "r²SCAN+U (U = 1.7 eV on Mn and 1.4 eV on Ti)", "starting_structure": "a calculated one, made by putting other elements into a structure from the Materials Project or the Crystallography Open Database and relaxing it with the learned potential PET-OMat"}, "values": {"anisotropy_constant_MJ_per_m3": 0.011, "anisotropy_energy_meV_per_magnetic_atom": 0.013, "easy_axis": "[0.22 1 0]", "hard_axis": "[1 −0.04 0]", "direction_is_clear_of_the_known_error": false, "orbital_moments_μB": {"spins along [0.22 1 0]": {"Mn": -0.015, "O1": 0.0}, "spins along c": {"Mn": -0.013, "O1": 0.002}}}, "ground_state": {"method": "r²SCAN+U", "program": "dft", "energy_above_hull_meV_per_atom": 0, "magnetic_order": "antiferromagnetic"}, "notes_on_the_results": {"notes": ["In the calculated order, spins are opposed in all of the Mn–Mn pairs at 5.42 Å and in half at 6.84 Å. The real crystal's pattern can be another.", "The easiest direction comes out as [0.22 1 0]. Spins along c cost 0.0127 meV per magnetic atom more, and along [1 −0.04 0], the hardest, 0.0137. The barrier between the first two is K = 0.0110 MJ/m³, to within about 0.0004 from the k-points and their smearing. K is less than semilocal functionals usually miss by in an insulator, so which direction is easier isn't settled. The order has less symmetry than the crystal, and this is for the domain whose spins are reversed by the shortest step along [1 −1 0] and kept by that along [110].", "In meV per magnetic atom, the energy along c less that along [0.22 1 0] is made of +0.0087 from spin–orbit coupling in second variation and +0.0040 from the dipolar fields between the atoms (without a sample's shape). Half the change in each element's spin–orbit energy is Sr −0.0047, Mn +0.0139, Ti +0.0015, O −0.0014. That splits what two elements cause together equally between them, and would add up to the first part if second order were exact.", "Orbital moments are means over a site's atoms, projected on orthogonalised (Löwdin) atomic orbitals, in second variation, and positive where parallel to the atom's spin.", "The dipolar part is summed over the spin density of the run without spin–orbit coupling. It leaves out each atom's field on itself, taking an atom to be all the points that lie nearest to it. With touching spheres as the atoms, it would be +0.0059 meV per magnetic atom, in place of +0.0040.", "In its projected form, r²SCAN sees the spin density only along the direction that is being tested, so a tilt of the spins away from that direction has no exchange field.", "The finest k-mesh has 288 points, with a smearing of 0.05 eV. The directions are compared by their free energies at that smearing. The PAW data and the cutoff, of 594 eV, are the defaults of the DFT code."]}, "run_times": {"this_property": ["r²SCAN single point (28 atoms, 36 k-points, spin-polarised): 22 s on 4 vCPUs (AMD EPYC).", "NumPy and SciPy, dipolar sum over the spin density: 19 s on 4 vCPUs (AMD EPYC).", "r²SCAN single point with force-theorem magnetic anisotropy, continued from the converged state (28 atoms, 36 k-points, 288-point k-mesh for the non-self-consistent bands, spin-polarised): 4.1 min on 4 vCPUs (AMD EPYC).", "Together these used 19 vCPU-minutes."]}}